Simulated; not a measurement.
{"formula": "Ca2CoTeO6", "space_group": "P2_1/c", "property": "effective masses", "method": {"name": "r²SCAN+U without spin–orbit coupling or phonons, as the bare bands' conductivity masses, averaged over each edge's carriers at 300 K", "program": "The DFT code and BoltzTraP2 26.3.1", "known_error": "We have no test on magnets, whose masses depend strongly on the functional and the U."}, "notes": ["A carrier's mass is the harmonic mean over directions.", "The distance to the next band is the least at one k-point, among the states within 0.1 eV of the edge.", "The masses are averaged over magnetic domains.", "The moments are held in their order, which a real crystal may have lost at 300 K. Another order, even of nearly the same energy, can halve or double a heavy mass.", "These masses can depend strongly on the U, and with the same U two codes differed by a quarter in one of our tests. Real carriers in such a crystal may hop as small polarons, which are left out.", "The remaining notes are on the crystal's structure and ground state.", "In our tests on oxides, the gap in r²SCAN with a U missed measured ones by 0.5 eV on average, and was about as often too wide as too narrow.", "r²SCAN+U can choose the wrong magnetic order, or give one to a crystal that really has none."], "values": {"electron_mass_mₑ": 0.55, "electron_masses_by_direction_mₑ": {"along b": 0.49, "at 16° from c": 0.58, "at 16° from the normal to the bc plane": 0.59}, "electron_density_of_states_mass_mₑ": 0.54, "effective_density_of_conduction_states_at_300_K_per_cm3": 9.9e+18, "distance_to_the_next_conduction_band_of_its_spin_eV": 0.48, "hole_mass_mₑ": 3.0, "hole_masses_by_direction_mₑ": {"along b": 2.4, "at 23° from a": 3.1, "at 23° from the normal to the ab plane": 3.7}, "hole_density_of_states_mass_mₑ": 3.0, "effective_density_of_valence_states_at_300_K_per_cm3": 1.3e+20, "distance_to_the_next_valence_band_of_its_spin_eV": 0.01}, "structure": {"cell": {"a": 5.44, "b": 5.606, "c": 9.429, "beta": 124.88}, "sites": [["Ca", "4e", 0.2357, 0.0523, 0.7494], ["Co", "2a", 0, 0, 0], ["Te", "2d", 0.5, 0, 0.5], ["O", "4e", 0.1664, 0.1911, 0.4538], ["O", "4e", 0.2606, 0.7163, 0.4477], ["O", "4e", 0.3559, 0.0327, 0.2605]], "relaxed_in": "r²SCAN+U (U = 2.3 eV on Co)", "starting_structure": "a calculated one from the Materials Project"}, "ground_state": {"method": "r²SCAN+U", "program": "dft", "energy_above_hull_meV_per_atom": 0, "magnetic_order": "antiferromagnetic"}, "notes_on_the_results": {"notes": ["The magnetic cell is twice as large as the crystal's primitive cell. That folds the bands, so the next band can be the same one, brought from another wavevector."]}, "run_times": {"this_property": ["r²SCAN+U single point with band energies, 7 runs (40 atoms, 96 k-points, spin-polarised): from 2.0 min (bands at 61 k-points) to 8.0 min (bands at 160 k-points) on 16 vCPUs, summing to 39 min.", "BoltzTraP2, band interpolation and Boltzmann transport (40 atoms, 14 bands, 528 irreducible k-points): 8 s on 4 vCPUs (Intel Xeon).", "Together these used 11 vCPU-hours."]}}